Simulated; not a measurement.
{"formula": "NpSb2", "space_group": "Cmce", "property": "electric field gradients and quadrupole couplings", "method": {"name": "r²SCAN+rVV10", "program": "dft", "known_error": "In our tests on 74 crystals, none a known magnet or with a U, 83 quadrupole couplings lay typically 10% from the measured ones, but small ones can be far off, and in four salts with nearly degenerate d orbitals Fe's Mössbauer splittings were mostly 1.6 to 3 times too large."}, "notes": ["The gradients are for atoms at rest. Vzz is the tensor's principal value of largest size. A coupling is the size of eQVzz/h, for the isotope's tabulated quadrupole moment Q (Stone, IAEA, INDC(NDS)-0833, 2021). A site's number counts its element's sites in the structure's order.", "Spin–orbit coupling is left out, which can move the gradients at and beside Np and Sb. In our tests it moved some heavy elements' by next to nothing, and Bi's in Bi₂Se₃ by over half.", "The remaining notes are on the crystal's structure and ground state.", "A partly filled 5f shell has several states in r²SCAN, and a calculation can end in one that is up to 0.1 eV per atom above the lowest, with another gap and another ranking of the magnetic orders. In our tests, r²SCAN's volumes for metals with moments on uranium, plutonium or americium ran from 6% too small to 15% too large.", "The ground state's moments on neptunium are the spins alone, without the orbital moments that spin–orbit coupling brings. The real moments on neptunium, and their order, may be quite different, and in many such metals they vanish.", "DFT can miss strong correlation in the 5f bands of neptunium, so the real states at the Fermi level may be quite different.", "r²SCAN+rVV10 can give a metal moments that are too large, or that the real one lacks, and can choose the wrong order."], "caution": "The crystal's structure or ground state is in some doubt; see the notes after the results.", "structure": {"cell": {"a": 6.221, "b": 6.096, "c": 17.869}, "sites": [["Np", "8f", 0, 0.1406, 0.1101], ["Sb", "8e", 0.25, 0.3778, 0.25], ["Sb", "8f", 0, 0.139, 0.4354]], "relaxed_in": "r²SCAN+rVV10", "starting_structure": "a calculated one from the Materials Project"}, "values": {"sites": {"Np": {"Vzz_1e21_V_per_m2": null}, "Sb1": {"Vzz_1e21_V_per_m2": -38.6, "asymmetry": 0.02, "Vzz_axis": "along c", "isotope": "121Sb", "quadrupole_coupling_size_MHz": 507, "highest_NQR_line_MHz": 152}, "Sb2": {"Vzz_1e21_V_per_m2": 38.7, "asymmetry": 0.12, "Vzz_axis": "towards a neighbouring Sb", "isotope": "121Sb", "quadrupole_coupling_size_MHz": 508, "highest_NQR_line_MHz": 152}}}, "ground_state": {"method": "r²SCAN+rVV10", "program": "dft", "energy_above_hull_meV_per_atom": 0, "magnetic_order": "antiferromagnetic"}, "notes_on_the_results": {"notes": ["In 10²¹ V/m², Vzz comes out as +8.68 (asymmetry 0.78) at Np. That isn't given as a value, since the f shell may be partly filled, and this calculation can't be relied on for which of its orbitals are filled.", "By Löwdin's projections, Sb1's p orbital along the axis of Vzz holds 1.32 electrons, and the two across it 0.97 each on average; Sb2's p orbital along the axis of Vzz holds 0.92 electrons, and the two across it 1.28 each on average. These counts move charge from anions to cations, so they compare only between sites with like neighbours, and to about 0.03 electron. In our tests such counts followed large changes of a gradient, but not always those of about 10%.", "The gradients are those of the magnetic state, whose order, uneven filling of the orbitals or slight distortion can give a site a gradient or an asymmetry that the structure's symmetry forbids. Where it makes a site's atoms differ, the largest is given. Vzz runs from −38.6 to −37.3 at Sb1. An NQR line leaves out the hyperfine field of that order, which would split it.", "The remaining notes are on the crystal's structure and ground state.", "A distortion to a lower symmetry shifts atoms by up to 0.03 Å, which is averaged out in the structure that is given."]}, "run_times": {"this_property": ["r²SCAN+rVV10 single point with electric field gradients, with its SCF unconverged (24 atoms, 288 k-points, spin-polarised): 45 min on 32 vCPUs (AMD EPYC).", "r²SCAN+rVV10 single point with electric field gradients, 2 runs (24 atoms, spin-polarised): 46 min (128 k-points) and 98 min (288 k-points) on 32 vCPUs.", "r²SCAN+rVV10 single point (24 atoms, 128 k-points, spin-polarised): 43 min on 32 vCPUs (Intel Xeon).", "Together these used 124 vCPU-hours."]}}